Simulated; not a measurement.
{"film": "CoSi", "face": "CoSi(100)", "precursor": "CoCp2", "co_reactants": ["SiH2I2"], "abbreviations": {"CpH": "cyclopentadiene, C5H6", "Cp": "cyclopentadienyl, C5H5"}, "about": "A calculated cycle of thermal atomic layer deposition (ALD), in growth on one face of the film itself, so it says nothing of nucleation on another material. Its values are calculated, and use a measurement only where they say so. The precursor and the process may never have been tried, and volatility wasn't calculated. * marks an adsorbed species, (g) a gas and (s) a solid. Formulas show which atoms are joined, and no multiple bonds.", "caveat": "In rev-vdW-DF2's tests of this slab with Cl, CO and an adatom, a finer k-mesh than the energies' moved an energy of adsorption by up to 0.008 eV (0.5%), a wider cell (where the site was the same) by 0.005 eV (0.3%), and more held layers by 0.01 eV (0.7%), where the percentages are of those energies' mean size. The clean slab has no moment in rev-vdW-DF2, but r²SCAN+rVV10 has a magnetic state that is 20 meV an atom lower, which isn't used.", "series": ["Thermal ALD on CoSi(100) with SiH2I2, in which the metal's precursor changes", "Thermal ALD on CoSi(100) from CoCp2, in which the co-reactant changes", "Thermal ALD from CoCp2 and SiH2I2, in which the film or its face changes"], "conditions": "CoCp2 at 10 Pa for 2 s, then SiH2I2 at 100 Pa for 10 s, each followed by 5 s in vacuum.", "method": {"slab": "The slab was cut from the crystal at rev-vdW-DF2's lattice (a = 4.419 Å), and is 7.5 Å thick, with its lowest 50% of atoms held and Co and Si outermost. In rev-vdW-DF2 it had the lowest surface energy, by only 1 to 3%, of 29 endings of 6 low-index faces that aren't polar, each in its smallest cell, at chemical potentials midway between those of the film's equilibria with its two neighbouring solids.", "dft": "Plane-wave PAW DFT in our DFT code. Each adsorbed fragment and each step was calculated alone on a slab about 11 to 14 Å wide. Learned potentials proposed poses and paths, and rev-vdW-DF2 gave the structures and the adsorbates' harmonic vibrations. r²SCAN+rVV10, optB88-vdW and RPBE are single points on those. optB88-vdW is close kin to rev-vdW-DF2, so their agreement shows little. RPBE has no dispersion, and can leave a molecule unbound on those structures, which acts as a false barrier to its landing, so its kinetics means little for bulky precursors. r²SCAN+rVV10 would make this slab a magnet, so for states with a moment it ran without spin, and rev-vdW-DF2's change with spin was added. ", "network": "The steps were listed by rule: the loss of each ligand, the scissions of small fragments, chosen transfers of H and of ligands, and the ways to volatile products. A step outside that list may be faster. A metal complex or silane that any of our cycles doses is taken only in the pose in which it lands, even where a step makes it on the face. Some have a form that is lower by 0.2 to about 2 eV, so such a step can be far too slow. A larger ligand breaks down only by the one or two routes that a rough search with the learned potential PET-MAD found easiest, and takes H in one order. That choice matters: for one Ru precursor, adding other cycles' carbon fragments cut the growth 7 to 600 times, and the precursor's own deposition thousands of times.", "rates": "Harmonic transition-state theory, on the adsorbates' own modes less a saddle's lowest, with those under 50 cm⁻¹ raised to that, and ideal gases with their full entropy. There's no tunnelling, and equivalent paths count once. Diffusion and a molecule's landing in its adsorbed state are assumed to have no barrier. An atom joins or leaves a solid, with no barrier, as a bare adatom. On a flat face a lone one usually lies well above the solid, so the last ligand may leave more easily at a real step or island. A metal atom can also do so with one of the face's O, as at a kink, and in a further run with one halogen. Either can give etching, which may or may not be real. Where DFT's layers of a compound film's own elements, or of Al or Zn, gather into islands, atoms also pass straight between those and the solids, which can speed etching as well as growth, though a step's values are a lone adatom's. Other atoms first have to leave theirs.", "simulation": "Our own mean-field rate equations, with 15 sites a nm² and nothing fitted to measurements, ran from the clean face for up to 100 cycles. Residues can go on building up for thousands, so even a growth that isn't marked as still changing may later fall, or stop. By-products never return, one with a metal, Si or B but no C or H leaves no faster than its vapour pressure in that functional allows (where it isn't also a reactant, and the calculated solids and 100 Pa of O2 can make it up; RPBE's is often many powers of ten above the others', and can give false etching), and the face keeps its structure. In a cycle, residues stay on top and block the face, and a solid that their chemical potentials favour is only noted. The precursor was also run by itself, on the steps that all its cycles on this face share, and once more with its metal's carbides, nitrides, oxides and phosphides free to grow and one atomic layer of the film within reach. Any carbon of its own can also become graphite, with no barrier, in a third such run, and in no other. In those three its own O, and its N except on a nitride, are crowded as its other fragments are. No other solid has a surface of its own, so the model can miss the growth of an oxide that ends a real window. The cycles ended sooner only where they repeated exactly, or were very slow to integrate. Any others are marked as still changing if their deposit varied by over 5% plus 0.005 atoms a nm² in the last 30, unless they swing. A swing's mean can depend on the time steps. The metal and each calculated compound of the film's two elements can grow, with no barrier to nucleation or to mixing, though a bare metal atom reaches a compound only through its pure solid, and one atomic layer of the earlier film can react in each cycle, or in the whole of a reactant's run by itself. Many windows rest on that depth. Si or B that nothing takes up stays adsorbed, so its dose limits itself by assumption. Bare foreign adatoms that are under 1e-20 a site name no solid, unless the face also holds islands of them, or bare carbon chains.", "crowding": "A fragment's binding weakens as in DFT's layers of it, or of one with the same two or more atoms other than H, and steeply beyond the densest, which a small cell can make too sharp for a large ligand. Any other, and NH3, is raised by the layer's spreading pressure times its van der Waals footprint, and if it's volatile by at most its binding. Any attraction in DFT's layers is left out, unless single atoms gather into islands. A gas with a calculated vapour pressure counts as volatile above 1e-4 Pa, a sharp switch that can itself start or stop the growth. Only this cycle's own layers lend their curves, so another cycle on this face may crowd the same fragment differently. A molecule that may lie on top of the layer takes almost no room, so one that evaporates slowly can pile up past a layer. A metal complex's saddle is raised as its reactants are, and any other by the mean of its two sides. There are no hydrogen bonds between unlike species, so NH3 and H2O are hindered too much. In 5678 of our rev-vdW-DF2 calculations of a fragment or a saddle in a layer of another, made after this rule was chosen, the mean rise was 0.52 eV, and 0.80 eV by this rule, whose mean error was 0.50 eV (77% of the rises' mean size). 40% of those layers were of O, CO, Cl or F, and 75% on pure metals. A full layer can jam, since a step's products need their whole size in it, which can give a false lack of growth. Growth can be very sensitive to those sizes: making one residue 7% smaller cut one cycle's a hundredfold, and giving fragments that differ only in H their own sizes, in place of one, moved some onsets by over 200 K, in several functionals alike. The model also assumes that H crowds only H, that bare metal atoms crowd only each other, that a co-reactant's own O, N, halogen, Si, B, Al or Zn species crowd only each other (but for O beside a halide or oxide precursor), and that all the rest crowd each other. In DFT's layers those groups do crowd each other. The assumption stands in for a real layer's defects and for reactions on top of it, so the groups' amounts can add up to more than a real face holds. One further run has a single group. Where a layer was calculated in two cells, and its lone fragment binds more strongly in the wider one than in the narrower, that gain is left out, as is any smaller repulsion."}, "checks_against_measurements": ["This model missed our pass mark against published processes (70% of each outcome right, and temperatures within 50 K, better than guessing their median and 75% in order). So did an earlier version, whose cases guided its changes. It ran at its own doses, on flat faces, and is fitted to no case, but wasn't built blind to any. Growth counted, self-limited or not, at any temperature that the paper tried, unless one foreign solid stayed favoured. The figures are rev-vdW-DF2's. Its new cases are too few for a pass. Of 6 processes that grew the metal, it grew it in 3, but all of those are just old cases with one more dose. In 6 that grew an oxide or a nitride, it grew no metal, but nothing else either. For 7 precursors, its temperatures of decomposition were a mean 219 K from the published ones (42% of the absolute temperature; +162 K with its sign), or 120 K (23%; +40 K) if their carbon can become graphite, against 85 K for guessing their median. Many of the published ones are only upper bounds, and one is disputed. On the old cases, which are no test of the changes, it grew the metal in 19 of the 24 that did (RPBE in 4, and rev-vdW-DF2 in 2 if every adsorbate crowds every other), and wrongly in 3 of the 11 that didn't. It was off by 78 K (16%; +58 K) in 18 lowest reported temperatures of growth, against 47 K for guessing, and by 267 K (50%; +255 K) in 8 of decomposition, or 126 K (24%; +37 K) with graphite, against 86 K. Temperatures outside 50 to 650 °C count as those ends, and without graphite 9 of the 15 precursors didn't decompose below 650 °C. Most of the processes that grew the metal burn the ligands of Ru, Rh or Ir, and none confirms the model's growth from a chloride, or of a silicide or an aluminide.", "Against the tabulated enthalpies of 26 whole reactions of 12 precursors (halides, carbonyls and RuO₄), for each molecule of precursor, the mean absolute error was 1.57 eV (47% of the mean size) in rev-vdW-DF2, 1.59 (47%) in r²SCAN+rVV10, 1.94 (57%) in optB88-vdW and 1.76 (52%) in RPBE. Every one was too far uphill in every method, so the methods' spread doesn't show this error. VASP repeated three of them in all but RPBE, and was a further 0.05 to 0.36 eV uphill (2% to 13% of the error). In rev-vdW-DF2, 93 differences between them of over 0.3 eV (5.1 on average) were 15% off, and 95% had the right sign. So rev-vdW-DF2 missed our pass mark (0.5 eV and 15%). For 3 that burn two precursors' ligands, the mean absolute error was 5.53 eV (8.9% of the mean size) in rev-vdW-DF2, 4.46 (7.1%) in r²SCAN+rVV10, 5.67 (9.1%) in optB88-vdW and 4.88 (7.8%) in RPBE. So rev-vdW-DF2 missed our pass mark (the same).", "Against 15 barriers of small molecules on Ru, Rh, Ir and NiAl, derived from measurements (three are those of functionals that match molecular beams, one of them RPBE), the mean absolute error was 0.41 eV (46% of the mean size) in rev-vdW-DF2, 0.50 (55%) in r²SCAN+rVV10, 0.35 (39%) in optB88-vdW and 0.16 (18%) in RPBE. On average rev-vdW-DF2 put the 7 from the gas 0.56 eV (77%) too low, the 5 splittings on the surface 0.29 eV (31%) too low and the 3 recombinations 0.28 eV (22%) too high. In rev-vdW-DF2, 29 differences between them of over 0.2 eV (0.87 on average) were 58% off, and 86% had the right sign. So rev-vdW-DF2 missed our pass mark (0.2 eV and 25%, with differences under 50% off and 85% right in sign). RPBE met it. Trends between faces are barely tested. No measured case had a halogen, a precursor or a large ligand, or was on Mo or a silicide.", "Against 9 binding energies of H, O and small molecules on Ru, Rh and Ir, derived from measurements, the mean absolute error was 0.33 eV (29% of the mean size) in rev-vdW-DF2, 0.49 (43%) in r²SCAN+rVV10, 0.33 (29%) in optB88-vdW and 0.29 (25%) in RPBE. In rev-vdW-DF2, all of them were too strong. RPBE's error is mostly that of NH₃ and two alkanes, which it binds too weakly or not at all. In rev-vdW-DF2, 7 differences between them of over 0.2 eV (0.61 on average) were 25% off, and 100% had the right sign. So rev-vdW-DF2 missed our pass mark (0.2 eV and 25%, with differences under 50% off and 85% right in sign). Trends between faces are barely tested. No measured case had a halogen, a precursor or a large ligand, or was on Mo or a compound."], "this_network": {"fragments": 76, "steps": {"with a saddle": 95, "with no saddle on their lowest proposed path": 2, "with an estimated top": 2, "dropped, since a fragment of theirs falls apart by itself": 2}, "layers": 13}, "how_steps_are_given": "Each functional's list is the reaction energy and the barrier (electronic, in eV), and log10 of the rate constant per second at 200, 300 and 400 °C. All are for the bare face, and count from reactants that lie apart, so crowding changes them. A rate is the constant times each reactant's coverage, and a landing's is for one site at its dose's pressure. The bonds and the prefactor are rev-vdW-DF2's, and the prefactor goes with the electronic barrier at 300 °C. The lists of fastest steps rank only scissions, chosen transfers and desorption, and not additions or most other reverse steps, which may be faster.", "cycle": {"simulation": "rev-vdW-DF2's at 375 °C", "outcome": "self-limited growth, off the film's composition, with solid C favoured", "its last cycle's balance for each Co atom, to two figures, without traces but with side reactions, which an endless supply of gas can make huge": "CoCp2(g) + 12000 SiH2I2(g) → CoSi2(s) + 0.52 CpH(g) + 0.23 SiI4(g) + 11000 SiI2(g) + 3.7 C2H2(g) + 12000 H2(g) + 1.7 I2(g) + 0.088 I(g)", "doubt": "For its gases to leave at 375 °C, the model's crowding has to weaken their binding: SiI2's by at least 1.2 eV, I2's by at least 1.0 eV and SiI4's by at least 1.1 eV. On a real face they may stay, or react in another way.", "route": "One closed route along that cycle's net flows, for one unit of CoSi2. Others run beside it, so its net reaction needn't be the balance.", "net": {"reaction": "CoCp2(g) + 2 SiH2I2(g) → CoSi2(s) + 2/3 CpH(g) + 10/3 C2H2(g) + 5/3 H2(g) + 2 I2(g)", "electronic energy, and free energy at 200, 300 and 400 °C with each gas at 1 bar, in eV": {"rev-vdW-DF2": [7.55, 4.17, 3.54, 2.9], "r²SCAN+rVV10": [8.45, 5.07, 4.44, 3.8], "optB88-vdW": [7.58, 4.2, 3.56, 2.92], "RPBE": [7.24, 3.86, 3.23, 2.58]}, "agreement": "The functionals agree on the sign at 300 °C, where they differ by up to 1.21 eV, or 33% of its mean size.", "by_other_methods": {"about": "Enthalpy at 298 K, partly from measurement. The gases and the solid's free atoms are in each method, in Gaussians, with rev-vdW-DF2's vibrations. The atoms condense by their elements' measured enthalpies of sublimation (CRC Handbook, 2000), and a compound forms from its elements in rev-vdW-DF2. It has no spin–orbit coupling, whose lowering of a heavy atom would put deposition further downhill. No rate or simulation uses it. Against the tabulated enthalpies of 12 reductions of gaseous halides and oxides by H₂, the mean absolute error was 0.46 eV (20% of the mean size) in ωB97M-V, 0.55 (23%) in ωB97M(2) and 0.35 (15%) in CCSD(T). So ωB97M-V missed our pass mark (0.5 eV and 15%). On the 26 reactions by which the slabs' methods were checked, the mean absolute error was 0.72 eV (21% of the mean size) in ωB97M-V, 0.85 (25%) in ωB97M(2) and 0.32 (9.4%) in CCSD(T). On the 3 that burn ligands, the mean absolute error was 1.68 eV (2.7% of the mean size) in ωB97M-V, 1.68 (2.7%) in ωB97M(2) and 0.32 (2.1%) in CCSD(T) (on the 1 that gave a value). No scored case had Rh or Ir. The double hybrid ωB97M(2) can break down on Ni and Co complexes: it gives 4.0 eV for Ni(CO)4 → Ni + 4 CO, over twice CCSD(T)'s 1.9. No scored case had Co.", "enthalpy_at_25_°C_eV": {"ωB97M-V": 6.78, "ωB97M(2)": 8.39}}}, "doses": [{"dose": "CoCp2", "sum": "CoCp2(g) + 2 Si* → CoSi2(s) + 2 C2H2(g) + 2 CHCHC* + H2(g)", "steps": [{"step": "CoCp2(g) → CoCp2*", "rev-vdW-DF2": [-1.41, 0.0, 3.8, 3.7, 3.7], "r²SCAN+rVV10": [-1.33, 0.0, 3.8, 3.7, 3.7], "optB88-vdW": [-1.4, 0.0, 3.8, 3.7, 3.7], "RPBE": [-0.28, 0.0, 0.6, 0.4, 0.2]}, {"step": "CoCp2* → Co(cyclo[CCHCHCHCH])(Cp)* + H*", "rev-vdW-DF2": [-1.28, 0.2, 11.4, 11.6, 11.7], "r²SCAN+rVV10": [-1.45, 0.09, 12.6, 12.6, 12.6], "optB88-vdW": [-1.04, 0.24, 11.0, 11.2, 11.4], "RPBE": [-0.05, 0.39, 9.4, 9.9, 10.3], "bonds_at_the_saddle": "C–H 1.55 Å", "log10_prefactor": 13.3}, {"step": "Co(cyclo[CCHCHCHCH])(Cp)* → Co(Cp)* + cyclo[CCHCHCHCH]*", "rev-vdW-DF2": [-0.3, 0.86, 4.2, 5.8, 6.9], "r²SCAN+rVV10": [-0.34, 0.98, 2.9, 4.7, 6.0], "optB88-vdW": [-0.43, 0.73, 5.5, 6.9, 7.9], "RPBE": [-0.71, 0.45, 8.4, 9.3, 9.9], "bonds_at_the_saddle": "Co–C 2.55 Å", "log10_prefactor": 13.3}, {"step": "Co(Cp)* → Co(cyclo[CCHCHCHCH])* + H*", "rev-vdW-DF2": [0.63, 0.87, 4.4, 5.8, 6.8], "r²SCAN+rVV10": [0.63, 0.87, 4.5, 5.9, 6.9], "optB88-vdW": [0.67, 0.96, 3.6, 5.1, 6.2], "RPBE": [0.76, 1.04, 2.7, 4.4, 5.6], "bonds_at_the_saddle": "C–H 1.75 Å", "log10_prefactor": 13.5}, {"step": "Co(cyclo[CCHCHCHCH])* → Co* + cyclo[CCHCHCHCH]*", "note": "Its lowest proposed path had no saddle. Any further barrier is the height of a pose on that path over the lowest one.", "rev-vdW-DF2": [1.32, 2.02, -6.6, -2.8, -0.1], "r²SCAN+rVV10": [1.53, 2.31, -9.6, -5.3, -2.3], "optB88-vdW": [1.29, 1.92, -5.5, -1.9, 0.6], "RPBE": [1.28, 1.76, -3.8, -0.5, 1.9], "log10_prefactor": 15.0}, {"step": "cyclo[CCHCHCHCH]* → cyclo[CCCHCHCH]* + H*", "times": "2", "rev-vdW-DF2": [0.58, 0.73, 7.0, 8.0, 8.8], "r²SCAN+rVV10": [0.56, 0.69, 7.5, 8.4, 9.1], "optB88-vdW": [0.7, 0.89, 5.3, 6.6, 7.6], "RPBE": [0.79, 1.02, 3.9, 5.5, 6.6], "bonds_at_the_saddle": "C–H 1.80 Å", "log10_prefactor": 14.5}, {"step": "cyclo[CCCHCHCH]* → CHCHCCCH*", "times": "2", "rev-vdW-DF2": [0.08, 1.25, 0.6, 2.8, 4.4], "r²SCAN+rVV10": [0.0, 1.3, 0.1, 2.4, 4.0], "optB88-vdW": [0.1, 1.31, 0.0, 2.4, 4.0], "RPBE": [0.04, 1.34, -0.3, 2.1, 3.8], "bonds_at_the_saddle": "C–C 2.25 Å", "log10_prefactor": 13.9}, {"step": "CHCHCCCH* → CHCHC* + CHC*", "times": "2", "rev-vdW-DF2": [0.75, 1.19, 1.1, 3.3, 4.8], "r²SCAN+rVV10": [0.73, 1.21, 0.9, 3.1, 4.7], "optB88-vdW": [0.63, 1.11, 2.0, 4.0, 5.4], "RPBE": [0.61, 1.19, 1.1, 3.3, 4.8], "bonds_at_the_saddle": "C–C 2.17 Å", "log10_prefactor": 13.8}, {"step": "CHC* + H* → C2H2*", "times": "2", "rev-vdW-DF2": [-0.6, 0.18, 10.6, 10.9, 11.1], "r²SCAN+rVV10": [-0.57, 0.17, 10.8, 11.1, 11.3], "optB88-vdW": [-0.53, 0.3, 9.3, 9.9, 10.3], "RPBE": [-0.45, 0.52, 7.1, 8.0, 8.7], "bonds_at_the_saddle": "C–H 1.78 Å", "log10_prefactor": 12.5}, {"step": "C2H2* → C2H2(g)", "times": "2", "rev-vdW-DF2": [2.07, 2.07, -4.1, -0.4, 2.2], "r²SCAN+rVV10": [2.26, 2.26, -6.2, -2.1, 0.7], "optB88-vdW": [1.93, 1.93, -2.7, 0.8, 3.2], "RPBE": [1.34, 1.34, 3.7, 6.0, 7.7], "log10_prefactor": 17.8}, {"step": "2 H* → H2*", "rev-vdW-DF2": [-0.21, 0.22, 11.6, 12.0, 12.3], "r²SCAN+rVV10": [-0.26, 0.16, 12.2, 12.5, 12.7], "optB88-vdW": [-0.2, 0.26, 11.1, 11.6, 11.9], "RPBE": [-0.21, 0.26, 11.1, 11.6, 11.9], "bonds_at_the_saddle": "H–H 1.97 Å", "log10_prefactor": 13.9}, {"step": "H2* → H2(g)", "rev-vdW-DF2": [0.66, 0.66, 8.5, 9.6, 10.3], "r²SCAN+rVV10": [0.83, 0.83, 6.6, 8.0, 9.0], "optB88-vdW": [0.59, 0.59, 9.2, 10.2, 10.8], "RPBE": [0.44, 0.44, 10.8, 11.5, 11.9], "log10_prefactor": 15.3}, {"step": "Co* → Co(s)", "note": "r²SCAN+rVV10's energy is left out, since the adatom's borrowed change with spin wouldn't cancel against the solid's own. That functional's simulation still uses it.", "reaction_energy_eV": {"rev-vdW-DF2": -1.12, "optB88-vdW": -1.08, "RPBE": -0.96}}, {"step": "1/2 Co(s) + Si* → 1/2 CoSi2(s)", "times": "2", "reaction_energy_eV": {"rev-vdW-DF2": -0.59, "r²SCAN+rVV10": -0.55, "optB88-vdW": -0.58, "RPBE": -0.57}}]}, {"dose": "SiH2I2", "sum": "2 SiH2I2(g) + 2 CHCHC* → 2/3 CpH(g) + 4/3 C2H2(g) + 2/3 H2(g) + 2 I2(g) + 2 Si*", "steps": [{"step": "SiH2I2(g) → SiH2I2*", "times": "2", "rev-vdW-DF2": [-2.5, 0.0, 4.7, 4.6, 4.6], "r²SCAN+rVV10": [-2.73, 0.0, 4.7, 4.6, 4.6], "optB88-vdW": [-2.39, 0.0, 4.7, 4.6, 4.6], "RPBE": [-1.22, 0.0, 4.7, 4.6, 4.6]}, {"step": "SiH2I2* → SiHI2* + H*, with no saddle by assumption", "times": "2", "note": "Many starts of SiH2I2* fell apart as they relaxed on the learned potential PET-MAD, so the simulation lets it split and rejoin with no saddle, beside any path that has one. DFT didn't test that.", "reaction_energy_eV": {"rev-vdW-DF2": -0.23, "r²SCAN+rVV10": -0.28, "optB88-vdW": -0.1, "RPBE": -0.15}}, {"step": "CHCHC* → CHC* + CH*", "times": "4/3", "rev-vdW-DF2": [0.82, 1.8, -5.2, -1.9, 0.4], "r²SCAN+rVV10": [0.73, 1.83, -5.5, -2.2, 0.2], "optB88-vdW": [0.71, 1.74, -4.5, -1.4, 0.9], "RPBE": [0.78, 1.8, -5.1, -1.9, 0.4], "bonds_at_the_saddle": "C–C 1.90 Å", "log10_prefactor": 13.9}, {"step": "CHCHC* + CH* → CHCHCHC*", "times": "2/3", "rev-vdW-DF2": [-0.61, 0.88, 3.7, 5.3, 6.5], "r²SCAN+rVV10": [-0.52, 1.01, 2.3, 4.2, 5.5], "optB88-vdW": [-0.63, 0.82, 4.3, 5.9, 6.9], "RPBE": [-0.5, 0.95, 2.9, 4.7, 6.0], "bonds_at_the_saddle": "C–C 2.04 Å", "log10_prefactor": 13.1}, {"step": "CHCHCHC* + CH* → CHCHCHCCH*", "times": "2/3", "rev-vdW-DF2": [0.15, 1.43, -1.4, 1.3, 3.2], "r²SCAN+rVV10": [0.32, 1.68, -4.0, -0.9, 1.3], "optB88-vdW": [0.19, 1.47, -1.7, 1.0, 2.9], "RPBE": [0.05, 1.24, 0.7, 3.0, 4.6], "bonds_at_the_saddle": "C–C 2.10 Å", "log10_prefactor": 13.9}, {"step": "SiHI2* → SiI2* + H*", "times": "2", "rev-vdW-DF2": [-0.05, 0.02, 13.0, 13.0, 13.1], "r²SCAN+rVV10": [0.01, 0.05, 12.7, 12.8, 12.9], "optB88-vdW": [-0.08, 0.03, 13.0, 13.0, 13.0], "RPBE": [-0.06, 0.03, 12.9, 12.9, 13.0], "bonds_at_the_saddle": "Si–H 2.20 Å", "log10_prefactor": 13.2}, {"step": "CHCHCHCCH* + H* → CHCHCHCHCH*", "times": "2/3", "rev-vdW-DF2": [-0.5, 0.33, 9.7, 10.4, 10.9], "r²SCAN+rVV10": [-0.44, 0.45, 8.4, 9.3, 10.0], "optB88-vdW": [-0.64, 0.27, 10.4, 10.9, 11.3], "RPBE": [-0.82, 0.14, 11.8, 12.1, 12.3], "bonds_at_the_saddle": "C–H 1.64 Å", "log10_prefactor": 13.3}, {"step": "CHCHCHCHCH* → (Cp)*", "times": "2/3", "rev-vdW-DF2": [-0.24, 0.84, 4.6, 6.1, 7.2], "r²SCAN+rVV10": [-0.14, 0.94, 3.5, 5.2, 6.4], "optB88-vdW": [-0.25, 0.84, 4.6, 6.1, 7.2], "RPBE": [-0.38, 0.77, 5.3, 6.7, 7.7], "bonds_at_the_saddle": "C–C 2.30 Å", "log10_prefactor": 13.5}, {"step": "(Cp)* + H* → CpH*", "times": "2/3", "rev-vdW-DF2": [-0.14, 0.53, 7.3, 8.3, 9.0], "r²SCAN+rVV10": [-0.14, 0.51, 7.5, 8.5, 9.2], "optB88-vdW": [-0.1, 0.58, 6.8, 7.9, 8.7], "RPBE": [-0.08, 0.54, 7.3, 8.3, 9.0], "bonds_at_the_saddle": "C–H 1.67 Å", "log10_prefactor": 13.0}, {"step": "CpH* → CpH(g)", "times": "2/3", "rev-vdW-DF2": [1.57, 1.57, 2.5, 5.3, 7.2], "r²SCAN+rVV10": [1.76, 1.76, 0.5, 3.6, 5.7], "optB88-vdW": [1.49, 1.49, 3.4, 6.0, 7.8], "RPBE": [0.34, 0.34, 13.0, 13.1, 13.1], "log10_prefactor": 19.1}, {"step": "SiI2* → SiI* + I*", "times": "2", "rev-vdW-DF2": [0.05, 0.17, 10.7, 11.0, 11.2], "r²SCAN+rVV10": [0.06, 0.26, 9.7, 10.2, 10.5], "optB88-vdW": [0.02, 0.14, 11.0, 11.3, 11.5], "RPBE": [-0.04, 0.17, 10.7, 11.0, 11.2], "bonds_at_the_saddle": "Si–I 3.30 Å", "log10_prefactor": 12.5}, {"step": "CHC* + H* → C2H2*", "times": "4/3", "values": "as above"}, {"step": "C2H2* → C2H2(g)", "times": "4/3", "values": "as above"}, {"step": "SiI* → Si* + I*", "times": "2", "rev-vdW-DF2": [0.16, 0.19, 10.3, 10.7, 10.9], "r²SCAN+rVV10": [0.12, 0.2, 10.2, 10.6, 10.8], "optB88-vdW": [0.15, 0.16, 10.6, 10.9, 11.1], "RPBE": [0.1, 0.16, 10.6, 10.9, 11.1], "bonds_at_the_saddle": "Si–I 4.33 Å", "log10_prefactor": 12.3}, {"step": "2 H* → H2*", "times": "2/3", "values": "as above"}, {"step": "H2* → H2(g)", "times": "2/3", "values": "as above"}, {"step": "2 I* → I2(g)", "times": "2", "note": "No minimum was found for I2*, whose pieces stand for it.", "rev-vdW-DF2": [3.17, 3.17, -17.7, -12.0, -8.0], "r²SCAN+rVV10": [3.49, 3.49, -21.0, -14.7, -10.3], "optB88-vdW": [3.18, 3.18, -17.7, -12.0, -8.0], "RPBE": [2.38, 2.38, -9.3, -5.0, -2.1], "log10_prefactor": 15.9}]}]}, "competing_reactions": {"fastest_steps_of_each_reactant_and_ligand": {"CoCp2*": [{"step": "CoCp2* → Co(cyclo[CCHCHCHCH])(Cp)* + H*", "values": "as above"}, {"step": "CoCp2* → CoCp2(g)", "rev-vdW-DF2": [1.41, 1.41, 4.1, 6.5, 8.2], "r²SCAN+rVV10": [1.33, 1.33, 4.9, 7.2, 8.7], "optB88-vdW": [1.4, 1.4, 4.2, 6.5, 8.2], "RPBE": [0.28, 0.28, 13.0, 13.1, 13.1], "log10_prefactor": 18.9}, {"step": "CoCp2* → Co(Cp)* + (Cp)*", "note": "Its top isn't a converged saddle, but is held where a learned potential's was.", "rev-vdW-DF2": [-1.9, 1.27, 0.0, 2.3, 3.9], "r²SCAN+rVV10": [-2.03, 1.4, -1.3, 1.2, 3.0], "optB88-vdW": [-1.87, 1.21, 0.8, 2.9, 4.4], "RPBE": [-1.21, 1.55, -2.9, -0.1, 1.9], "log10_prefactor": 13.5}], "SiH2I2*": [{"step": "SiH2I2* → SiHI2* + H*, with no saddle by assumption", "values": "as above"}, {"step": "SiH2I2* → SiH2I* + I*", "rev-vdW-DF2": [-0.47, 0.1, 11.1, 11.3, 11.4], "r²SCAN+rVV10": [-0.58, 0.14, 10.7, 11.0, 11.2], "optB88-vdW": [-0.39, 0.09, 11.2, 11.4, 11.5], "RPBE": [-0.49, 0.12, 10.9, 11.1, 11.3], "bonds_at_the_saddle": "I–Si 3.36 Å", "log10_prefactor": 12.2}, {"step": "SiH2I2* → SiHI2* + H*", "rev-vdW-DF2": [-0.23, 0.61, 6.7, 7.8, 8.6], "r²SCAN+rVV10": [-0.28, 0.73, 5.3, 6.7, 7.6], "optB88-vdW": [-0.1, 0.56, 7.2, 8.2, 8.9], "RPBE": [-0.15, 0.61, 6.6, 7.7, 8.5], "bonds_at_the_saddle": "Si–H 2.95 Å", "log10_prefactor": 13.1}, {"step": "SiH2I2* → SiH2I2(g)", "rev-vdW-DF2": [2.5, 2.5, -9.2, -4.6, -1.5], "r²SCAN+rVV10": [2.73, 2.73, -11.6, -6.7, -3.2], "optB88-vdW": [2.39, 2.39, -8.0, -3.7, -0.7], "RPBE": [1.22, 1.22, 4.5, 6.6, 8.1], "log10_prefactor": 17.3}], "(Cp)*": [{"step": "(Cp)* → cyclo[CCHCHCHCH]* + H*", "rev-vdW-DF2": [0.32, 1.12, 2.5, 4.3, 5.6], "r²SCAN+rVV10": [0.24, 1.03, 3.4, 5.1, 6.2], "optB88-vdW": [0.4, 1.32, 0.3, 2.5, 4.0], "RPBE": [0.44, 1.47, -1.2, 1.2, 3.0], "bonds_at_the_saddle": "C–H 1.81 Å", "log10_prefactor": 14.1}, {"step": "(Cp)* → CHCHCHCHCH*", "rev-vdW-DF2": [0.24, 1.07, 2.2, 4.1, 5.4], "r²SCAN+rVV10": [0.14, 1.08, 2.1, 4.0, 5.4], "optB88-vdW": [0.25, 1.09, 2.0, 3.9, 5.3], "RPBE": [0.38, 1.15, 1.4, 3.4, 4.8], "bonds_at_the_saddle": "C–C 2.30 Å", "log10_prefactor": 13.5}]}, "the_precursor_alone": {"about": "One dose and purge of the precursor on the clean face at 400 °C, in rev-vdW-DF2's simulation.", "gases_given_off_less_taken_up_per_nm2": {"H2(g)": 4.0, "CoCp2(g)": -1.8, "C2H2(g)": 1.1}, "left_on_each_nm2": {"CHCHC*": 2.5, "C2*": 1.8, "cyclo[CCCHCHCH]*": 0.45, "CHCHCCCH*": 0.39, "CHCHCHC*": 0.16}, "one_of_its_routes": "CoSi(s) + CoCp2(g) → Co2Si(s) + 2 cyclo[CCCHCHCH]* + 2 H2(g)", "steps": [{"step": "CoCp2(g) → CoCp2*", "values": "as above"}, {"step": "CoCp2* → Co(cyclo[CCHCHCHCH])(Cp)* + H*", "values": "as above"}, {"step": "Co(cyclo[CCHCHCHCH])(Cp)* → Co(Cp)* + cyclo[CCHCHCHCH]*", "values": "as above"}, {"step": "Co(Cp)* → Co(cyclo[CCHCHCHCH])* + H*", "values": "as above"}, {"step": "Co(cyclo[CCHCHCHCH])* → Co* + cyclo[CCHCHCHCH]*", "values": "as above"}, {"step": "cyclo[CCHCHCHCH]* → cyclo[CCCHCHCH]* + H*", "times": "2", "values": "as above"}, {"step": "2 H* → H2*", "times": "2", "values": "as above"}, {"step": "H2* → H2(g)", "times": "2", "values": "as above"}, {"step": "Co* → Co(s)", "values": "as above"}, {"step": "2 CoSi(s) → Co2Si(s) + Si*", "reaction_energy_eV": {"rev-vdW-DF2": 0.94, "r²SCAN+rVV10": 0.9, "optB88-vdW": 0.84, "RPBE": 0.96}}, {"step": "Co(s) + Si* → CoSi(s)", "reaction_energy_eV": {"rev-vdW-DF2": -1.09, "r²SCAN+rVV10": -0.94, "optB88-vdW": -1.0, "RPBE": -1.05}}]}, "by_thermodynamics": {"about": "Each reactant's most favourable overall reaction by itself or with the film, whatever its rate, among the calculated solids and this network's gases, by rev-vdW-DF2's free energy at 300 °C.", "CoCp2": {"reaction": "CoSi(s) + CoCp2(g) → Co2Si(s) + 15/2 C(s) + 5/2 CH4(g)", "electronic energy, and free energy at 200, 300 and 400 °C with each gas at 1 bar, in eV": {"rev-vdW-DF2": [-5.13, -5.8, -5.93, -6.04], "r²SCAN+rVV10": [-5.13, -5.8, -5.93, -6.04], "optB88-vdW": [-5.28, -5.94, -6.07, -6.19], "RPBE": [-4.04, -4.71, -4.84, -4.95]}, "agreement": "The functionals agree on the sign at 300 °C, where they differ by up to 1.23 eV, or 22% of its mean size."}, "SiH2I2": {"reaction": "1/2 CoSi(s) + SiH2I2(g) → 1/2 CoSi2(s) + 1/2 SiI4(g) + H2(g)", "electronic energy, and free energy at 200, 300 and 400 °C with each gas at 1 bar, in eV": {"rev-vdW-DF2": [-0.2, -0.38, -0.41, -0.44], "r²SCAN+rVV10": [-0.19, -0.37, -0.4, -0.43], "optB88-vdW": [-0.16, -0.34, -0.37, -0.41], "RPBE": [-0.01, -0.19, -0.22, -0.25]}, "agreement": "The functionals agree on the sign at 300 °C, where they differ by up to 0.19 eV, or 54% of its mean size."}}, "decomposition_in_the_gas": {"method": "Single points in Gaussian bases in our DFT code, on PBE0-D3(BJ) structures, for the single steps that a search with the learned potential OrbMol-v2 found likeliest. Saddles have transition-state theory's rates, and bonds that break without one a ceiling, from rejoining at every collision. The rates are for 10 Pa of the vapour in 100 Pa of N2, and are forward ones alone, so less is lost where the products rejoin. Surfaces, chains and routes of several steps aren't counted, and can be far faster. Against 5 measured rates of silanes' and aluminium alkyls' eliminations at high pressure, the rates were off by a mean factor of 18.1 in ωB97M-V, 19.8 in PBE0-D3(BJ) and 86.0 in r²SCAN-D4. As free-energy barriers, in ωB97M-V, 8 differences between them of over 0.2 eV (0.68 on average) were 29% off, and 100% had the right sign. So ωB97M-V missed our pass mark (tenfold, with differences under 50% off and 85% right in sign). No transition metal's rate was checked, nor the slowing at low pressure. These rates aren't in the simulation.", "CoCp2": {"fastest_at_400_°C": "CoCp2 → CoCp + Cp", "doubts": ["Some of these results are doubtful; see the notes after them."], "log10 of a ceiling on the calculated channels' forward rate per second at 200, 300 and 400 °C": {"ωB97M-V": [-18.3, -11.6, -6.9], "PBE0-D3(BJ)": [-18.1, -11.4, -6.7], "r²SCAN-D4": [-22.8, -15.3, -10.0], "ωB97M(2)": [-30.3, -21.5, -15.3], "CCSD(T)": [-26.1, -18.1, -12.4]}, "notes_on_the_results": {"doubts": ["ωB97M-V's energy of CoCp2 → CoCp + Cp is 71 kJ/mol below CCSD(T)'s 435 (both electronic), so the main value is unsure.", "The energy of CoCp2 → CoCp + Cp by ωB97M(2) lies 68 kJ/mol outside the other functionals' 361 to 404 (all electronic). Either side may be wrong."]}}, "SiH2I2": {"fastest_at_400_°C": "SiH2I2 → SiHI + HI", "log10 of the calculated channels' forward rate per second at 200, 300 and 400 °C": {"ωB97M-V": [-13.2, -8.7, -5.7], "PBE0-D3(BJ)": [-14.2, -9.5, -6.2], "r²SCAN-D4": [-14.1, -9.3, -6.1], "ωB97M(2)": [-13.8, -9.3, -6.1], "CCSD(T)": [-13.5, -9.0, -5.8]}}}}, "simulated_growth": {"about": "Simulated every 25 °C. Growth is the metal's atoms a nm² in the last cycle, and counts from 0.15. It's unlimited, as in chemical vapour deposition, if it's over 30 or if a dose of the precursor by itself still deposits over a quarter as much after 200 to 1,900 s of it, on the shared steps, which lack any traps or routes that this cycle's add. That deposit may then still be changing, by tenfold or more. What one reactant deposits otherwise is named at about that share, and etching is a net loss of the metal. Such rates assume an endless supply of gas. Self-limited growth needn't be saturated, since the cycle may clear the residues that stop a reactant by itself. A window is where growth is self-limited, the metal's share of the deposit is within 9 at.% of the film's, the precursor doesn't go on depositing with its residues, and no foreign solid is named. One is named only if it's favoured at the end of every dose (in unlimited growth, of the precursor's), among the elements and the incomplete set of compounds, nearly all binary, that were calculated. The face also has to hold over one atom a nm² of each of its foreign elements, even if only in whole ligands, so a solid may be favoured within a window too. Of several, the one that gains most for each of its atoms is named, though another may be more stable. All four functionals put every checked deposition from a halide, a carbonyl or RuO4 too far uphill, by about half of its enthalpy's mean size, so a lack of growth, or etching, may be false even where they agree.", "doubt": "Any metal from the precursor by itself grows at this compound face's rates, though it would soon cover the face, so such growth may be false. The precursor's carbon has no sink in the model's main runs, so any that stays shuts the face, and limits the growth by assumption. A lack of deposition by the precursor alone, or a window's upper end, is therefore no sign that it's stable. In the other limit, if its carbon can also become graphite with no barrier, which may be too easy, the precursor alone first goes on depositing at 400 °C in rev-vdW-DF2. Only bare C atoms and chains become graphite, so any other fragments can jam the face, and delay that by over 100 K. ", "rev-vdW-DF2": {"outcomes": {"50 °C": "no growth of CoSi", "75 to 325 °C": "no growth of CoSi, with solid SiC favoured", "350 °C": "self-limited growth, off the film's composition, with solid SiC favoured", "375 to 650 °C": "self-limited growth, off the film's composition, with solid C favoured"}, "°C": [100, 150, 200, 250, 300, 350, 400], "Co in a cycle": [0, 0, 0, 0, 0.042, 0.45], "Si in a cycle": [0, 0, 0, 0, 0.084, 0.42, 0.9], "Co from the precursor alone, with no sink for its carbon": [0, 0, 0, 0, 0.014, 0, 0], "Co from the precursor alone, if its residues can form solids, and its carbon graphite, with no barrier": [0, 0, 0, 0, 0.018, 0, 2.2], "C left in broken ligands by its first dose": [9.6, 10, 13, 17, 17, 16, 16], "at_325_°C_where_the_cycles_give_no_growth": {"left_on_each_nm2": {"CHCHCHC*": 0.71, "cyclo[CCCHCHCH]*": 0.7, "CHCHCCCH*": 0.54}, "most_limiting_step": "Co(cyclo[CCHCHCHCH])* → Co* + cyclo[CCHCHCHCH]*, in the dose and purge of CoCp2. Its barrier on the bare face is 2.02 eV. Made ten times faster both ways, it raises the growth a few cycles later from 0.085 to 0.2, the most of 20 tried that pile up no residue. Over the last 20 of 200 more cycles the mean growth is 0.2 with that haste, and 0.085 without. It makes a bare adatom, which real growth may not need."}}, "r²SCAN+rVV10": {"outcomes": {"50 °C": "no growth of CoSi", "75 to 400 °C": "no growth of CoSi, with solid SiC favoured", "425 to 650 °C": "self-limited growth, off the film's composition, with solid SiC favoured"}, "°C": [100, 150, 200, 250, 300, 350, 400], "Co in a cycle": [0, 0, 0, 0, 0], "Si in a cycle": [0, 0, 0, 0, 0], "Co from the precursor alone, with no sink for its carbon": [0, 0, 0, 0, 0, 0, 0.021], "Co from the precursor alone, if its residues can form solids, and its carbon graphite, with no barrier": [0, 0, 0, 0, 0, 0, 0.018], "still_changing_in_the_last_cycle": "375 °C", "C left in broken ligands by its first dose": [9.5, 9.5, 11, 15, 16, 16, 16]}, "optB88-vdW": {"outcomes": {"50 °C": "no growth of CoSi", "75 to 175 °C": "no growth of CoSi, with solid SiC favoured", "200 °C": "no growth of CoSi, with solid C favoured", "225 to 275 °C": "no growth of CoSi, with solid SiC favoured", "300 to 325 °C": "self-limited growth, off the film's composition, with solid SiC favoured", "350 to 650 °C": "self-limited growth, off the film's composition, with solid C favoured"}, "°C": [100, 150, 200, 250, 300, 350, 400], "Co in a cycle": [0, 0, 0, 0.0079, 0.16, 0.44, 0.75], "Si in a cycle": [0, 0, 0, 0.33, 0.89, 1.5], "Co from the precursor alone, with no sink for its carbon": [0, 0, 0, 0, 0.019, 0, 0.022], "Co from the precursor alone, if its residues can form solids, and its carbon graphite, with no barrier": [0, 0, 0, 0, 0.024, 0, 2.7], "still_changing_in_the_last_cycle": "275 °C", "C left in broken ligands by its first dose": [9.3, 8.7, 12, 16, 16, 16, 16], "at_275_°C_where_the_cycles_give_no_growth": {"left_on_each_nm2": {"Si*": 13, "CHCHCHC*": 1.6, "CHCHC*": 0.22}, "most_limiting_step": "Co(cyclo[CCHCHCHCH])* → Co* + cyclo[CCHCHCHCH]*, in the dose and purge of CoCp2. Its barrier on the bare face is 1.92 eV. Made ten times faster both ways, it raises the growth a few cycles later from 0.037 to 0.18, the most of 22 tried that pile up no residue. Over the last 20 of 200 more cycles the mean growth is 0.081 with that haste, and 0.031 without. It makes a bare adatom, which real growth may not need."}}, "RPBE": {"outcomes": {"50 °C": "no growth of CoSi", "75 °C": "no growth of CoSi, with solid SiC favoured", "100 to 275 °C": "no growth of CoSi, with solid C favoured", "300 to 650 °C": "no growth of CoSi"}, "°C": [100, 150, 200, 250, 300, 350, 400], "Co in a cycle": [0, 0, 0, 0.017, 0.038, 0.054, 0.066], "Si in a cycle": [0, 0, 0, 0.033, 0.076, 0.13], "Co from the precursor alone, with no sink for its carbon": [0, 0, 0, 0.0069, 0.009, 0.0097], "Co from the precursor alone, if its residues can form solids, and its carbon graphite, with no barrier": [0, 0, 0, 0.015, 0.018, 0.053, 0.069], "C left in broken ligands by its first dose": [0.073, 0.12, 0.23, 0.34, 0.44, 0.49, 0.55], "at_400_°C_where_the_cycles_give_no_growth": {"left_on_each_nm2": {"Si*": 13}, "most_limiting_step": "CoCp2* → Co(cyclo[CCHCHCHCH])(Cp)* + H*, in the dose and purge of CoCp2. Its barrier on the bare face is 0.39 eV. Made ten times faster both ways, it raises the growth a few cycles later from 0.066 to 0.35, the most of 23 tried that pile up no residue. Over the last 20 of 200 more cycles the mean growth is 0.35 with that haste, and 0.066 without."}}, "rev-vdW-DF2, if every adsorbate crowds every other": {"50 to 200 °C": "no growth of CoSi", "225 to 250 °C": "no growth of CoSi, with solid SiC favoured", "275 °C": "no growth of CoSi, with solid C favoured", "300 °C": "no growth of CoSi, with solid SiC favoured", "325 to 375 °C": "no growth of CoSi", "400 °C": "no growth of CoSi, with solid C favoured", "425 °C": "no growth of CoSi", "450 to 650 °C": "no growth of CoSi; the precursor by itself deposits more if its residues can form Co3C (which is unstable to its elements at 300 °C, and so stands for an impure film)"}, "rev-vdW-DF2, if a metal atom can join or leave the film with one halogen, as at a kink": {"50 °C": "no growth of CoSi", "75 to 325 °C": "no growth of CoSi, with solid SiC favoured", "350 °C": "self-limited growth, off the film's composition, with solid SiC favoured", "375 to 650 °C": "self-limited growth, off the film's composition, with solid C favoured"}}, "one_simulated_cycle": {"about": "Cycle 15 of rev-vdW-DF2's simulation at 375 °C, on each nm². Only the largest amounts are given.", "doses": [{"dose": "CoCp2", "gases_given_off_less_taken_up": {"H2(g)": 0.61, "C2H2(g)": 0.61, "CoCp2(g)": -0.42}, "left_after_its_purge": {"Si*": 14, "C2*": 2.2, "CHCHC*": 1.2, "CHCHCHC*": 0.65, "cyclo[CCCHCHCH]*": 0.47, "CHCHCCCH*": 0.4}, "change_in_solids": {"CoSi2(s)": 0.31}}, {"dose": "SiH2I2", "gases_given_off_less_taken_up": {"SiH2I2(g)": -4200, "H2(g)": 4200, "SiI2(g)": 4200, "C2H2(g)": 0.75, "I2(g)": 0.64, "CpH(g)": 0.19, "SiI4(g)": 0.086}, "left_after_its_purge": {"Si*": 14, "C2*": 1.9, "CHCHCHC*": 0.64, "cyclo[CCCHCHCH]*": 0.54, "CHCHCCCH*": 0.45, "CHCHC*": 0.42}, "change_in_solids": {"CoSi2(s)": 0.057}}]}, "simulated_window_up_to_400_°C": {"rev-vdW-DF2": "none", "r²SCAN+rVV10": "none", "optB88-vdW": "none", "RPBE": "none", "agreement": "No functional has one.", "rev-vdW-DF2, if every adsorbate crowds every other": "none", "rev-vdW-DF2, if a metal atom can join or leave the film with one halogen, as at a kink": "none", "self-limited growth, without the window's other conditions": {"rev-vdW-DF2": "350 to 400 °C", "r²SCAN+rVV10": "none", "optB88-vdW": "300 to 400 °C", "RPBE": "none"}}}